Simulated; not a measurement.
{"formula": "FeGa3", "space_group": "P4_2/mnm", "property": "sound speeds, the Debye temperature, and rough estimates of the thermal conductivity", "method": {"name": "Christoffel's equation for sound, starting from the crystal as relaxed in PBE+D3", "program": "dft", "run_in": "PBE+D3", "by_quantity": ["Debye temperature, longitudinal speed of sound, transverse speed of sound: PBE+D3, from the elastic constants"], "in_general": "The elastic constants, from strained cells in the ground state's own method, give the speeds and the Debye temperature. Cahill's model gives the conductivity of a glass, and Slack's formula a rough one for the crystal, with no scattering calculated and the anharmonicity guessed from Poisson's ratio. In our test on 51 measured crystals, with r²SCAN's elastic constants, Slack's was typically off by a factor of 2.6, either way. The ground state's own program gives the stresses. Our own scripts fit the elastic constants to them, and apply the published formulas."}, "values": {"longitudinal_sound_speed_of_a_polycrystal_in_km/s": 5.45, "shear_sound_speed_of_a_polycrystal_in_km/s": 3.2, "Debye_mean_of_the_sound_speeds_in_km/s": 3.52, "highest_sound_speed_in_any_direction_in_km/s": 5.73, "lowest_sound_speed_in_any_direction_in_km/s": 2.62, "acoustic_impedance_of_a_polycrystal_in_MRayl": 38.4, "Debye_temperature_from_the_elastic_constants_in_K": 420, "least_lattice_thermal_conductivity_at_300_K_by_Cahill's_model_in_W/(m_K)": 0.94, "lattice_thermal_conductivity_at_300_K_by_Slack's_formula_in_W/(m_K)": 10.0}, "structure": {"cell": {"a": 6.208, "c": 6.478}, "sites": [["Fe", "4f", 0.1558, 0.1558, 0], ["Ga", "4c", 0, 0.5, 0], ["Ga", "8j", 0.3443, 0.3443, 0.2621]], "relaxed_in": "PBE+D3", "starting_structure": "a measured one from the Crystallography Open Database"}, "notes_on_the_results": {"notes": ["Sound, from the elastic constants by the DFT code's PBE+D3: in a polycrystal 5.45 km/s lengthwise and 3.20 in shear, from a bulk modulus of 113 GPa, a shear modulus of 72.1 GPa and a density of 7.05 g/cm³. Its acoustic impedance is 38.4 MRayl.", "The three waves' speeds in km/s are 5.44, 3.53 and 3.49 along a; 4.64, 3.53 and 3.53 along c. Over all directions they range from 2.62 to 5.73.", "Debye temperature: 420 K, from a mean speed of 3.52 km/s, which is over the single crystal's directions and weights the slowest waves most.", "Cahill's model gives 0.94 W/(m K) at 300 K for the conductivity that its lattice would have as a glass, which is roughly the least that it could have.", "Slack's formula gives 10 W/(m K) at 300 K, for 16 atoms in the primitive cell and a Grüneisen parameter of 1.44, which is only guessed from Poisson's ratio, 0.24. No scattering of phonons was calculated."]}, "run_times": {"this_calculation": ["PBE+D3 relaxation in a fixed cell for the elastic constants, 4 runs (16 atoms, 11×11×11 k-mesh, 4 steps): 2.6 to 3.9 min each on 16 vCPUs (Intel Xeon), summing to 13 min."]}}